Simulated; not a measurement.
{"formula": "LiAlP2Se6", "space_group": "C2", "property": "relaxed structure and formation energy", "method": {"name": "r²SCAN+rVV10", "program": "dft", "known_error": "On layered crystals in our tests, it missed measured formation enthalpies by 0.08 eV per atom and volumes by 1.9% on average. Its competing phases and elements may have used any of our builds. Put on one zero, their energies agreed within 0.13 meV per atom in nine of ten, but about one magnetic run in fifty ended in another state."}, "notes": ["A learned potential took the relaxation's first steps, and DFT finished it. No distortion of lower symmetry was looked for, except any that an order of spins or orbitals brings, so the crystal may be unstable against one.", "The hull is built from a list of measured and predicted phases of these elements, in the same method. Most of those were relaxed by a learned potential and then loosely by DFT, which in a few left the potential's cell as it was.", "A label such as Se1 counts that element's sites, in the structure's order.", "Through its 6 Se, Li shares edges with 3 Al, and corners with 6 P. Through its 6 Se, Al shares edges with 3 Li, and corners with 6 P. Through its 3 Se, P shares corners with 3 Li and 3 Al.", "The formation energy is relative to bcc Li, fcc Al, black P (measured enthalpies usually start from red P or else from white P, which lies higher) and trigonal Se.", "Our list of phases has no other structure of this formula, so none was compared.", "The gap in r²SCAN+rVV10 is typically 20 to 30% too narrow, by our tests."], "structure": {"cell": {"a": 6.278, "b": 10.882, "c": 7.049, "beta": 106.73}, "sites": [["Li", "2a", 0, 0, 0], ["Al", "2a", 0, 0.6659, 0], ["P", "4c", 0.053, 0.3329, 0.1631], ["Se", "4c", 0.2301, 0.5078, 0.249], ["Se", "4c", 0.2327, 0.6702, 0.7534], ["Se", "4c", 0.2424, 0.8205, 0.2474]], "relaxed_in": "r²SCAN+rVV10", "before_relaxation": {"source": "a guess, made by putting other elements into another crystal's structure, and relaxing or resizing it with learned potentials", "space_group": "C2", "cell": {"a": 6.302, "b": 10.923, "c": 7.46, "beta": 105.88}, "sites": [["Li", "2a", 0, 0, 0], ["Al", "2a", 0, 0.6667, 0], ["P", "4c", 0.0506, 0.3331, 0.1535], ["Se", "4c", 0.2247, 0.5079, 0.2337], ["Se", "4c", 0.2356, 0.6716, 0.7663], ["Se", "4c", 0.2404, 0.8197, 0.2343]]}}, "values": {"formation_energy_eV_per_atom": -0.6, "energy_above_hull_meV_per_atom": 0, "cohesive_energy_eV_per_atom": 3.47, "band_gap_eV": 2.32, "gap_is_direct": true, "least_direct_gap_eV": 2.32, "density_g_per_cm3": 4.1, "volume_Å3_per_atom": 23.06, "magnetic_order": "none", "dimensions_of_bonding": 2, "is_polar": true, "nearest_neighbours_Å": {"P–Se": 2.2, "Al–Se": 2.57, "Li–Se": 2.75}, "neighbours": {"Li": "6 Se (2 at 2.75 and 4 at 2.77 Å) [LiSe₆ octahedron, angles 87 to 96°]", "Al": "6 Se (2 at 2.57 and 4 at 2.58 Å) [AlSe₆ octahedron, angles 82 to 99°]", "P": "3 Se at 2.20 Å and 1 P at 2.20 Å", "Se1": "1 P at 2.20 Å, 1 Al at 2.58 Å and 1 Li at 2.77 Å", "Se2": "1 P at 2.20 Å, 1 Al at 2.57 Å and 1 Li at 2.75 Å", "Se3": "1 P at 2.20 Å, 1 Al at 2.58 Å and 1 Li at 2.77 Å"}, "shortest_distances_of_other_pairs_Å": {"Li–Al": 3.62}, "lowest_mixture_of_other_formulas": [{"formula": "AlPSe4", "space_group": "P-42c", "share_of_atoms": 0.6, "formation_energy_eV_per_atom": -0.471, "structure_is_by_analogy": true}, {"formula": "Li4P2Se6", "space_group": "P-3m1", "share_of_atoms": 0.3, "formation_energy_eV_per_atom": -0.858, "structure_is_by_analogy": true}, {"formula": "PSe", "space_group": "P2_1/c", "share_of_atoms": 0.1, "formation_energy_eV_per_atom": -0.082, "structure_is_from": "the Materials Project"}], "energy_above_that_mixture_meV_per_atom": -52}, "notes_on_the_results": {"notes": ["The strongest bonds, judged by their lengths, form layers, and the shortest contact between those is Se–Se at 3.91 Å.", "No moments survive from a start with parallel spins.", "The band gap is direct, at a point near k = (0.33, 1, −0.45). Here k is in the reciprocal axes of the conventional cell."]}, "run_times": {"relaxation_and_ground_state": ["The learned potential PET-MAD, first guess at the structure, which DFT may not use (10 atoms): 12 s on 4 vCPUs (Intel Xeon).", "r²SCAN+rVV10 single point (10 atoms, 45 k-points, spin-polarised): 19 s on 4 vCPUs (Intel Xeon).", "r²SCAN+rVV10 relaxation, 2 runs (10 atoms): 12 s (180 k-points, 2 steps) and 13 s (45 k-points, 8 steps) on 16 vCPUs (AMD EPYC).", "r²SCAN+rVV10 single point with band energies (10 atoms, 45 k-points, bands at 77 k-points): 6 s on 16 vCPUs (AMD EPYC).", "r²SCAN+rVV10 single point with band energies, 2 runs (10 atoms, 45 k-points): 16 s (bands at 50 k-points) and 23 s (bands at 45 k-points) on 4 vCPUs (Intel Xeon).", "Together these used 13 vCPU-minutes."]}}